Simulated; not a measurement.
{"formula": "Sr3WO6", "space_group": "R-3", "property": "Bader charges", "method": {"name": "r²SCAN, with Bader's analysis of the density", "program": "our DFT code", "known_error": "In our tests on over 100 crystals, our DFT code's and VASP's mean charges of an element differed by 0.01 e in the median, and by about 0.3 e at most, in perchlorates, where our DFT code's match a calculation with all the electrons."}, "notes": ["A Bader charge is not an oxidation state: in a salt it's usually smaller, and in an alloy it also counts how the atoms share the space.", "Our own script averages the atoms' charges, and gives any maximum of the density on a bond between two like atoms of a non-metal or metalloid to those atoms.", "The values leave out spin–orbit coupling.", "The remaining notes are on the crystal's structure and ground state.", "In a wide-gap oxide of Ti, V, Nb, Ta, Mo or W, the gap in r²SCAN is typically 0 to 15% below the measured edge of absorption, by our tests."], "structure": {"cell": {"a": 9.828, "c": 11.479}, "sites": [["Sr", "18f", 0.0403, 0.2696, 0.2061], ["W", "3a", 0, 0, 0], ["W", "3b", 0, 0, 0.5], ["O", "18f", 0.0256, 0.1707, 0.9013], ["O", "18f", 0.0259, 0.1764, 0.4071]], "relaxed_in": "r²SCAN", "starting_structure": "a calculated one from the Alexandria database"}, "values": {"mean_charges_e": {"Sr": 1.61, "W": 3.14, "O": -1.33}, "mean_basin_volumes_Å3": {"Sr": 17.5, "W": 8.7, "O": 16.5}}, "ground_state": {"method": "r²SCAN", "program": "our DFT code", "energy_above_hull_meV_per_atom": 22, "magnetic_order": "none"}, "notes_on_the_results": {"notes": ["The remaining notes are on the crystal's structure and ground state.", "The crystal lies 22 meV per atom above another structure of this formula, one from the Materials Project in space group P1."]}, "run_times": {"this_property": ["Our DFT code, r²SCAN single point with Bader charges (20 atoms, 128 k-points): 10 s on 16 vCPUs (AMD EPYC)."]}}